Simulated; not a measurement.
{"formula": "NiGeAs4", "space_group": "P2_1/c", "property": "orbital make-up of the electronic states", "method": {"name": "r²SCAN, with Löwdin's projections of the states", "program": "our DFT code", "known_error": "In our tests on 61 crystals, our DFT code and VASP agreed within 0.05 eV on a centre and 1 point on a share nine times in ten, but another choice of orbitals often changes a share by 10 to 60% of itself, and typically moves a centre by 0.1 eV, or by 0.3 for an early metal's d and 0.7 for a metal's p."}, "notes": ["Our DFT code projects the states on free atoms' orbitals, made orthogonal by Löwdin's method, and our own script averages over energy, so counts and shares are approximate.", "A shell's centre is the mean energy of the middle 80% of its filled states, over all its element's atoms, and its marks are the means around their 10% and 90% points. Its count includes its share of the bonds, so a formally empty shell has one too.", "Energies are from the Fermi level, and states are counted down to −12 eV, or −17 for Ge 4s, Ge 4p, As 4s and As 4p. A shell may have gaps between its marks, so its centre is a mean and needn't be a level. Weight in a distant band can pull a mark far out, and the centre too.", "Densities of states are of both spins, and are converged to about 5%, except beside narrow peaks and in dips. Those at the Fermi level are averaged over about 0.1 eV, so beside a steep edge they take in its tail.", "The rest of the states lies in shells that aren't named, such as most elements' outer s, or in no orbital, as between the atoms. Most metals' empty p shells aren't projected on, so their neighbours' counts and shares take in part of that weight."], "values": {"filled_shells": {"Ni 3d": {"electrons_per_atom": 8.7, "centre_eV": -2.79, "lower_mark_eV": -4.1, "upper_mark_eV": -1.6}, "Ge 4s": {"electrons_per_atom": 1.4, "centre_eV": -8.93, "lower_mark_eV": -13.4, "upper_mark_eV": -3.6}, "Ge 4p": {"electrons_per_atom": 2.5, "centre_eV": null, "lower_mark_eV": null, "upper_mark_eV": -1.7}, "As 4s": {"electrons_per_atom": 1.7, "centre_eV": -11.02, "lower_mark_eV": -13.7, "upper_mark_eV": -5.1}, "As 4p": {"electrons_per_atom": 3.4, "centre_eV": -3.64, "lower_mark_eV": -8.4, "upper_mark_eV": -0.9}}, "states_at_the_fermi_level_per_eV_per_atom": 0.25, "mean_states_per_eV_per_atom_in_ranges_from_the_fermi_level": {"−1.5 to 0 eV": 0.42, "−0.3 to 0 eV": 0.18, "0 to 0.3 eV": 0.33, "0 to 1.5 eV": 0.38}, "shares_at_the_fermi_level_percent": {"As 4p": 59, "Ni 3d": 22, "As 4s": 8, "Ge 4s": 5, "Ge 4p": 4, "the rest": 3}, "states_at_the_fermi_level_per_eV_per_atom_of_its_element": {"Ni 3d": 0.33, "Ge 4s": 0.075, "Ge 4p": 0.066, "As 4s": 0.028, "As 4p": 0.22}}, "structure": {"cell": {"a": 6.013, "b": 5.994, "c": 5.993, "beta": 90.19}, "sites": [["Ni", "2a", 0, 0, 0], ["Ge", "2d", 0.5, 0, 0.5], ["As", "4e", 0.0981, 0.1286, 0.3738], ["As", "4e", 0.3644, 0.6044, 0.3955]], "relaxed_in": "r²SCAN", "starting_structure": "a calculated one from the Alexandria database"}, "ground_state": {"method": "r²SCAN", "program": "our DFT code", "energy_above_hull_meV_per_atom": 97, "magnetic_order": "none"}, "notes_on_the_results": {"notes": ["Part of Ge 4p lies far down, among the s bands, which pull its lower mark down to −12.2 eV, and can pull its centre too, which comes out at −4.94 eV, so neither is given as a value.", "Within 1.5 eV of the Fermi level the density of states, per eV and atom and averaged over about 0.1 eV, is highest (0.57) at −0.90 eV. Within 1.5 eV of the Fermi level it is lowest (0.18) at −0.15 eV."]}, "run_times": {"this_property": ["Our DFT code, r²SCAN single point with density of states (12 atoms, 6×6×6 k-mesh, 11×11×11 k-mesh for the density of states): 93 s on 16 vCPUs (Intel Xeon)."]}}